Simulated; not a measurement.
{"material": "amorphous AlPO₄ on InGaAs₂", "family": "amorphous insulators on silicon, germanium and other cubic channels", "design": {"channel": "InGaAs2", "host": "P", "guest": "Al", "share": 0.5, "nitrogen": 0}, "what": "one periodic stack of amorphous AlPO₄ and InGaAs₂(001), with two interfaces", "formula": "Al26Ga24In24As40O116P26", "method": "A stack is periodic, with two abrupt interfaces on InGaAs₂(001), and has no native oxide, interlayer, hydrogen or fixed charge. Both of the channel's faces end in Ga and In. The insulator has just enough extra anions to take the electrons of the faces' cut bonds. The channel is an unstrained, ordered cell of eight atoms, and not a random alloy. The insulator was melted and quenched between the faces by the learned potential PET-MAD, with every mass set to 25 u, under restraints that keep the channel whole, its back bonds free of anions, the anions apart and the film unpolarised. Then r²SCAN relaxed it for up to about eight steps at one k-point, with the channel's inner planes held, and lined up the two sides by the potentials at their atoms. The insulator's edges are medians over 6 cells of the glass alone, which PET-MAD quenched and r²SCAN relaxed. They are from PBE0 with 1/ε∞ of exact exchange, in one snapshot of PET-MAD's zero-point and 300 K vibrations. The channel's edges are HSE06's at r²SCAN's lattice, with the valence edge raised as spin–orbit coupling raises r²SCAN's. The code is our DFT code, but for the channel's lattice and spin–orbit shift and the glass's ε∞, which are VASP's.", "check_against_measurements": {"summary": "This method failed its check, against internal photoemission from one group on 12 channels and photoemission from seven groups on silicon. Between channels, a change in the insulator's conduction edge over the channel's valence edge was 0.68 eV off (root mean square), where 0.5 was allowed and predicting no change gives 0.70. A change of insulator was 0.69 eV off for electrons, against 0.64, and 0.87 for holes, against 0.92. Without silica, both were about twice as far off as predicting no change. Against internal photoemission, the conduction edges of insulators other than silica lay 0.5 eV too low on silicon, on average, and 0.5 eV too high on germanium. Barriers for holes were 0.7 eV too high on average, and Al₂O₃'s and HfO₂'s on silicon 0.9 to 2.3 eV too high. Nine of the alloy channels weren't compared, SiGe among them. The channel's gap, which the barrier for electrons subtracts, is unchecked, as are the density, the permittivity and the bonds.", "properties": {}}, "caveats": ["The potential feels no long-range field, and it sets where the ions near the interface end up, and so the interface's dipole. Melting eight pairs again in r²SCAN moved their mean barriers by up to 0.7 eV, and the standard errors leave that out.", "A stack has a gap if r²SCAN gives it over 0.3 eV at its one k-point. The others are averaged in, and the mean is unsound if they are the majority.", "By our own rule, a cell is partly crystallised if its cations' strongest Bragg peak is over half a perfect crystal's. Glassy ones have 0.15 to 0.4 of it, and some lie between.", "The hybrid's gaps of these glasses can miss those of real films by about 2 eV either way. Silica's is 9.9 eV against a measured 8.9 (Afanas'ev and Stesmans, 2000)."], "against_photoemission": "This very pair wasn't compared. In the check's Al₂O₃ on InGaAs₂, the insulator's conduction edge over the channel's valence edge is 0.27 eV below one group's measured value, and the barrier for holes is 1.33 eV above what follows from that group's gap of the insulator. This design may miss by another amount.", "this_stack": {"electron_barrier_ev": 5.504, "hole_barrier_ev": 3.039, "r2scan_gap_at_one_k_point_ev": 1.204}, "mean_of_all_stacks": {"electron_barrier_ev": 4.843, "hole_barrier_ev": 3.701, "percent_with_a_gap": 60.0}, "partly_crystallised": false, "strongest_bragg_peak_of_the_cations": 0.237, "mean_atom_of_the_channel_faces": {"bonds_to_insulator_anions": 2.188, "bonds_to_insulator_cations": 0.062, "bonds_along_the_face": 0.0, "share_with_under_four_bonds": 0.0}, "largest_force_left_ev_angstrom": 0.045, "quench_ps": 13.8, "structure_from_learned_potential": {"lattice_angstrom": [[11.782, 0.0, 0.0], [0.0, 11.782, 0.0], [0.0, 0.0, 36.969]], "sites_fractional": [["Ga", 0.0066, 0.0401, 0.3937], ["In", 0.2757, 0.278, 0.396], ["Ga", 0.9907, 0.4755, 0.3951], ["In", 0.2505, 0.7697, 0.3985], ["Ga", 0.4785, 0.9693, 0.3889], ["In", 0.7723, 0.283, 0.3859], ["Ga", 0.4736, 0.5022, 0.4017], ["In", 0.7923, 0.7497, 0.4015], ["As", 0.1187, 0.3697, 0.3552], ["As", 0.3907, 0.1315, 0.3569], ["As", 0.1009, 0.8796, 0.3608], ["As", 0.3861, 0.6397, 0.3593], ["As", 0.5977, 0.3822, 0.3597], ["As", 0.886, 0.1357, 0.3508], ["As", 0.6306, 0.8647, 0.3594], ["As", 0.8965, 0.621, 0.3564], ["Ga", 0.0074, 0.2548, 0.3143], ["In", 0.2473, 0.0012, 0.3204], ["Ga", 0.0004, 0.7527, 0.3176], ["In", 0.2542, 0.5064, 0.3193], ["Ga", 0.5008, 0.2515, 0.3171], ["In", 0.7464, 0.9973, 0.3176], ["Ga", 0.5071, 0.752, 0.3182], ["In", 0.7459, 0.5021, 0.3195], ["As", 0.1151, 0.125, 0.2788], ["As", 0.385, 0.375, 0.2788], ["As", 0.1151, 0.625, 0.2788], ["As", 0.385, 0.875, 0.2788], ["As", 0.6151, 0.125, 0.2788], ["As", 0.885, 0.375, 0.2788], ["As", 0.6151, 0.625, 0.2788], ["As", 0.885, 0.875, 0.2788], ["Ga", 0.0, 0.0, 0.239], ["In", 0.25, 0.25, 0.239], ["Ga", 0.0, 0.5, 0.239], ["In", 0.25, 0.75, 0.239], ["Ga", 0.5, 0.0, 0.239], ["In", 0.75, 0.25, 0.239], ["Ga", 0.5, 0.5, 0.239], ["In", 0.75, 0.75, 0.239], ["As", 0.1151, 0.375, 0.1992], ["As", 0.385, 0.125, 0.1992], ["As", 0.1151, 0.875, 0.1992], ["As", 0.385, 0.625, 0.1992], ["As", 0.6151, 0.375, 0.1992], ["As", 0.885, 0.125, 0.1992], ["As", 0.6151, 0.875, 0.1992], ["As", 0.885, 0.625, 0.1992], ["Ga", 0.0, 0.25, 0.1593], ["In", 0.25, 0.0, 0.1593], ["Ga", 0.0, 0.75, 0.1593], ["In", 0.25, 0.5, 0.1593], ["Ga", 0.5, 0.25, 0.1593], ["In", 0.75, 0.0, 0.1593], ["Ga", 0.5, 0.75, 0.1593], ["In", 0.75, 0.5, 0.1593], ["As", 0.1151, 0.125, 0.1195], ["As", 0.385, 0.375, 0.1195], ["As", 0.1151, 0.625, 0.1195], ["As", 0.385, 0.875, 0.1195], ["As", 0.6151, 0.125, 0.1195], ["As", 0.885, 0.375, 0.1195], ["As", 0.6151, 0.625, 0.1195], ["As", 0.885, 0.875, 0.1195], ["Ga", 0.0022, 0.9962, 0.0814], ["In", 0.2578, 0.2406, 0.0815], ["Ga", 0.9945, 0.5052, 0.0791], ["In", 0.2494, 0.7541, 0.0812], ["Ga", 0.4929, 0.0079, 0.0821], ["In", 0.7477, 0.252, 0.0775], ["Ga", 0.5083, 0.4993, 0.0796], ["In", 0.7725, 0.728, 0.0783], ["As", 0.1157, 0.3675, 0.0464], ["As", 0.372, 0.1113, 0.0379], ["As", 0.1165, 0.8763, 0.0406], ["As", 0.3924, 0.6311, 0.0434], ["As", 0.6234, 0.3848, 0.0328], ["As", 0.8849, 0.1126, 0.04], ["As", 0.6255, 0.8796, 0.0537], ["As", 0.8941, 0.6076, 0.0311], ["Ga", 0.0134, 0.2352, 0.0075], ["In", 0.2096, 0.0075, 0.9931], ["Ga", 0.0391, 0.7355, 0.9965], ["In", 0.2429, 0.5079, 0.013], ["Ga", 0.4722, 0.2643, 0.0082], ["In", 0.7609, 0.9637, 0.0061], ["Ga", 0.5186, 0.7645, 0.0135], ["In", 0.7428, 0.454, 0.969], ["O", 0.9378, 0.3702, 0.4852], ["O", 0.5573, 0.5219, 0.4435], ["O", 0.9196, 0.042, 0.4351], ["Al", 0.9484, 0.3569, 0.5796], ["O", 0.269, 0.2197, 0.4493], ["O", 0.5841, 0.0139, 0.8449], ["O", 0.1095, 0.1532, 0.9769], ["O", 0.7214, 0.1588, 0.72], ["P", 0.8437, 0.1864, 0.7122], ["Al", 0.3347, 0.4479, 0.5121], ["O", 0.1897, 0.8789, 0.6494], ["P", 0.8049, 0.3862, 0.7601], ["O", 0.6456, 0.34, 0.9343], ["O", 0.855, 0.4245, 0.9246], ["O", 0.6601, 0.7008, 0.4327], ["Al", 0.3013, 0.6997, 0.4859], ["O", 0.5022, 0.3929, 0.6581], ["O", 0.4325, 0.6884, 0.5652], ["O", 0.1532, 0.0874, 0.9009], ["P", 0.1643, 0.7574, 0.6383], ["O", 0.0566, 0.8349, 0.9591], ["P", 0.1703, 0.1363, 0.4533], ["O", 0.7969, 0.7316, 0.6538], ["O", 0.9541, 0.7692, 0.8212], ["O", 0.9628, 0.9992, 0.5542], ["O", 0.6192, 0.7082, 0.7403], ["Al", 0.1838, 0.4792, 0.5834], ["O", 0.8017, 0.4054, 0.5759], ["O", 0.5174, 0.9446, 0.9135], ["P", 0.5418, 0.2683, 0.929], ["O", 0.8024, 0.9021, 0.8487], ["Al", 0.4673, 0.0956, 0.5381], ["O", 0.0047, 0.9542, 0.8251], ["Al", 0.8025, 0.3854, 0.4622], ["O", 0.3406, 0.9163, 0.4086], ["P", 0.256, 0.0138, 0.567], ["O", 0.0836, 0.1761, 0.4804], ["O", 0.7637, 0.5344, 0.4617], ["O", 0.3361, 0.4386, 0.4174], ["O", 0.4828, 0.8573, 0.974], ["O", 0.6483, 0.8496, 0.7904], ["O", 0.8942, 0.4275, 0.7838], ["O", 0.7525, 0.0084, 0.5701], ["P", 0.7066, 0.647, 0.6445], ["O", 0.3489, 0.0405, 0.8798], ["P", 0.96, 0.7352, 0.4789], ["O", 0.5601, 0.2101, 0.4643], ["P", 0.2542, 0.0041, 0.9054], ["O", 0.3184, 0.8445, 0.478], ["O", 0.9341, 0.8995, 0.6855], ["O", 0.044, 0.1037, 0.6523], ["O", 0.2832, 0.4966, 0.9369], ["O", 0.9199, 0.3255, 0.9782], ["O", 0.6255, 0.649, 0.4964], ["O", 0.858, 0.1938, 0.6695], ["P", 0.4442, 0.4073, 0.6929], ["O", 0.3553, 0.3693, 0.9846], ["O", 0.8543, 0.7585, 0.5021], ["Al", 0.0472, 0.4741, 0.4797], ["O", 0.458, 0.3676, 0.4994], ["O", 0.0451, 0.4657, 0.575], ["O", 0.9598, 0.8792, 0.7621], ["O", 0.6473, 0.7944, 0.9358], ["Al", 0.3732, 0.1509, 0.6975], ["Al", 0.5001, 0.0488, 0.8792], ["O", 0.1932, 0.4397, 0.4885], ["O", 0.6738, 0.8248, 0.548], ["O", 0.6783, 0.3548, 0.4932], ["O", 0.2073, 0.7221, 0.6007], ["O", 0.6129, 0.6947, 0.6207], ["P", 0.8807, 0.9942, 0.5834], ["Al", 0.6944, 0.9655, 0.8192], ["O", 0.8047, 0.2337, 0.4402], ["O", 0.5064, 0.4769, 0.7224], ["O", 0.7395, 0.4784, 0.7388], ["Al", 0.5074, 0.615, 0.5967], ["O", 0.3256, 0.9071, 0.5761], ["O", 0.052, 0.8256, 0.4859], ["O", 0.2178, 0.0184, 0.4634], ["O", 0.6512, 0.9918, 0.9632], ["Al", 0.1461, 0.5682, 0.9377], ["Al", 0.0878, 0.8054, 0.9131], ["O", 0.742, 0.8843, 0.7301], ["O", 0.971, 0.2883, 0.623], ["O", 0.3901, 0.2989, 0.7086], ["O", 0.6041, 0.5049, 0.5806], ["P", 0.7339, 0.5128, 0.5813], ["O", 0.0041, 0.2665, 0.9184], ["P", 0.3007, 0.5597, 0.6519], ["Al", 0.1787, 0.0341, 0.6449], ["P", 0.4922, 0.0335, 0.7347], ["O", 0.5289, 0.9019, 0.7358], ["O", 0.8856, 0.8927, 0.6087], ["O", 0.9745, 0.2511, 0.55], ["O", 0.06, 0.4488, 0.9451], ["O", 0.4414, 0.3635, 0.9219], ["O", 0.7638, 0.0624, 0.7928], ["O", 0.1215, 0.1296, 0.4137], ["O", 0.3379, 0.113, 0.5599], ["Al", 0.3086, 0.7621, 0.5667], ["O", 0.2336, 0.6716, 0.6649], ["O", 0.5141, 0.0837, 0.6969], ["O", 0.1506, 0.6244, 0.9826], ["P", 0.9466, 0.1723, 0.6381], ["O", 0.3288, 0.4941, 0.6868], ["Al", 0.2435, 0.5147, 0.4476], ["O", 0.8757, 0.1043, 0.6098], ["O", 0.4426, 0.0404, 0.4949], ["O", 0.5065, 0.204, 0.9632], ["P", 0.6513, 0.5998, 0.4588], ["P", 0.9258, 0.8712, 0.8483], ["O", 0.6282, 0.6726, 0.9915], ["O", 0.8575, 0.1301, 0.4933], ["O", 0.039, 0.7313, 0.6415], ["O", 0.1782, 0.0465, 0.5977], ["Al", 0.8844, 0.9402, 0.7263], ["O", 0.4059, 0.595, 0.632], ["P", 0.3279, 0.3774, 0.9432], ["P", 0.6405, 0.8332, 0.7499], ["O", 0.7158, 0.0461, 0.4457], ["Al", 0.3699, 0.9682, 0.4573], ["O", 0.539, 0.1882, 0.8973], ["Al", 0.6891, 0.1575, 0.7679], ["P", 0.564, 0.2909, 0.4971], ["P", 0.6568, 0.9527, 0.5463], ["O", 0.6604, 0.5901, 0.6776], ["O", 0.9711, 0.8532, 0.886], ["O", 0.5542, 0.0943, 0.7653], ["O", 0.8715, 0.307, 0.7267], ["O", 0.8589, 0.4135, 0.4134], ["O", 0.9179, 0.0913, 0.7265], ["Al", 0.63, 0.5642, 0.723], ["O", 0.1146, 0.6645, 0.9065], ["O", 0.9277, 0.7446, 0.4386], ["O", 0.3644, 0.0546, 0.7381], ["Al", 0.9159, 0.8182, 0.6489], ["O", 0.277, 0.1104, 0.6667], ["O", 0.2293, 0.6668, 0.4434], ["O", 0.0052, 0.6158, 0.4888], ["Al", 0.9668, 0.2271, 0.5059], ["O", 0.0908, 0.4876, 0.4329], ["O", 0.2099, 0.8848, 0.8991], ["O", 0.1503, 0.8211, 0.7904], ["O", 0.8012, 0.802, 0.9822], ["O", 0.2978, 0.4638, 0.5564], ["Al", 0.1829, 0.8773, 0.5021], ["O", 0.2285, 0.7437, 0.5262], ["O", 0.359, 0.5664, 0.4841], ["O", 0.7689, 0.5505, 0.6213], ["Al", 0.128, 0.1953, 0.931], ["P", 0.9591, 0.369, 0.9396], ["O", 0.5082, 0.99, 0.4364], ["O", 0.2474, 0.2859, 0.9311], ["P", 0.8243, 0.1082, 0.4542], ["O", 0.7685, 0.6194, 0.9461], ["O", 0.7736, 0.6064, 0.5557], ["O", 0.1865, 0.9869, 0.5331], ["O", 0.7164, 0.302, 0.7754], ["Al", 0.7322, 0.7097, 0.5245], ["O", 0.2959, 0.017, 0.9453], ["P", 0.7168, 0.7207, 0.9645], ["O", 0.6628, 0.9947, 0.5077], ["O", 0.5475, 0.9947, 0.5635], ["P", 0.0324, 0.8529, 0.7946], ["Al", 0.5824, 0.0594, 0.4707], ["O", 0.2184, 0.4907, 0.6293], ["P", 0.5717, 0.9034, 0.9471], ["O", 0.5583, 0.2149, 0.5315]]}, "structure_after_r2scan": {"lattice_angstrom": [[11.782, 0.0, 0.0], [0.0, 11.782, 0.0], [0.0, 0.0, 36.969]], "sites_fractional": [["Ga", 0.0067, 0.04, 0.3943], ["In", 0.2711, 0.2735, 0.3954], ["Ga", 0.9885, 0.4685, 0.3962], ["In", 0.2451, 0.7609, 0.4005], ["Ga", 0.4745, 0.9605, 0.3931], ["In", 0.7706, 0.2773, 0.3867], ["Ga", 0.4693, 0.4957, 0.4014], ["In", 0.7877, 0.7466, 0.4039], ["As", 0.1171, 0.3681, 0.3549], ["As", 0.3916, 0.1258, 0.359], ["As", 0.0996, 0.8767, 0.3619], ["As", 0.3849, 0.6377, 0.3598], ["As", 0.5968, 0.378, 0.3598], ["As", 0.8864, 0.1338, 0.3506], ["As", 0.6287, 0.8617, 0.3617], ["As", 0.8951, 0.6196, 0.3583], ["Ga", 0.0062, 0.2542, 0.3143], ["In", 0.2464, 0.9994, 0.3216], ["Ga", 0.9984, 0.7505, 0.3184], ["In", 0.2535, 0.5056, 0.3196], ["Ga", 0.4985, 0.2475, 0.3176], ["In", 0.7437, 0.9945, 0.3186], ["Ga", 0.5061, 0.751, 0.319], ["In", 0.7456, 0.5014, 0.3204], ["As", 0.1151, 0.125, 0.2788], ["As", 0.385, 0.375, 0.2788], ["As", 0.1151, 0.625, 0.2788], ["As", 0.385, 0.875, 0.2788], ["As", 0.6151, 0.125, 0.2788], ["As", 0.885, 0.375, 0.2788], ["As", 0.6151, 0.625, 0.2788], ["As", 0.885, 0.875, 0.2788], ["Ga", 0.0, 0.0, 0.239], ["In", 0.25, 0.25, 0.239], ["Ga", 0.0, 0.5, 0.239], ["In", 0.25, 0.75, 0.239], ["Ga", 0.5, 0.0, 0.239], ["In", 0.75, 0.25, 0.239], ["Ga", 0.5, 0.5, 0.239], ["In", 0.75, 0.75, 0.239], ["As", 0.1151, 0.375, 0.1992], ["As", 0.385, 0.125, 0.1992], ["As", 0.1151, 0.875, 0.1992], ["As", 0.385, 0.625, 0.1992], ["As", 0.6151, 0.375, 0.1992], ["As", 0.885, 0.125, 0.1992], ["As", 0.6151, 0.875, 0.1992], ["As", 0.885, 0.625, 0.1992], ["Ga", 0.0, 0.25, 0.1593], ["In", 0.25, 0.0, 0.1593], ["Ga", 0.0, 0.75, 0.1593], ["In", 0.25, 0.5, 0.1593], ["Ga", 0.5, 0.25, 0.1593], ["In", 0.75, 0.0, 0.1593], ["Ga", 0.5, 0.75, 0.1593], ["In", 0.75, 0.5, 0.1593], ["As", 0.1151, 0.125, 0.1195], ["As", 0.385, 0.375, 0.1195], ["As", 0.1151, 0.625, 0.1195], ["As", 0.385, 0.875, 0.1195], ["As", 0.6151, 0.125, 0.1195], ["As", 0.885, 0.375, 0.1195], ["As", 0.6151, 0.625, 0.1195], ["As", 0.885, 0.875, 0.1195], ["Ga", 0.0001, 0.9971, 0.0818], ["In", 0.2589, 0.2384, 0.0801], ["Ga", 0.9926, 0.504, 0.078], ["In", 0.2522, 0.7505, 0.0819], ["Ga", 0.489, 0.0127, 0.0812], ["In", 0.7452, 0.2531, 0.0768], ["Ga", 0.508, 0.4975, 0.0791], ["In", 0.7702, 0.729, 0.0785], ["As", 0.11, 0.3614, 0.0451], ["As", 0.3616, 0.0995, 0.0361], ["As", 0.1159, 0.8743, 0.0433], ["As", 0.3884, 0.6264, 0.0429], ["As", 0.6165, 0.3802, 0.0308], ["As", 0.8778, 0.1056, 0.0402], ["As", 0.6214, 0.8793, 0.0541], ["As", 0.8852, 0.606, 0.0308], ["Ga", 0.0047, 0.2265, 0.0067], ["In", 0.1677, 0.9772, 0.9846], ["Ga", 0.0337, 0.734, 0.0002], ["In", 0.2369, 0.5045, 0.0127], ["Ga", 0.463, 0.2544, 0.0084], ["In", 0.7531, 0.9576, 0.0043], ["Ga", 0.5101, 0.7655, 0.0146], ["In", 0.7194, 0.4494, 0.9661], ["O", 0.9322, 0.3565, 0.4868], ["O", 0.5481, 0.5088, 0.4443], ["O", 0.911, 0.0389, 0.4337], ["Al", 0.9448, 0.3403, 0.5836], ["O", 0.2599, 0.2332, 0.4499], ["O", 0.5656, 0.0048, 0.8451], ["O", 0.0865, 0.1379, 0.974], ["O", 0.7143, 0.1381, 0.7229], ["P", 0.8361, 0.1706, 0.7161], ["Al", 0.3287, 0.4339, 0.5143], ["O", 0.1869, 0.8627, 0.6546], ["P", 0.7929, 0.3671, 0.7647], ["O", 0.6267, 0.336, 0.9316], ["O", 0.8399, 0.4193, 0.9258], ["O", 0.6551, 0.6832, 0.4324], ["Al", 0.2964, 0.686, 0.4881], ["O", 0.4896, 0.3736, 0.6617], ["O", 0.4279, 0.668, 0.5714], ["O", 0.1369, 0.0871, 0.8978], ["P", 0.1599, 0.7416, 0.6437], ["O", 0.0596, 0.8409, 0.9617], ["P", 0.1714, 0.1394, 0.4544], ["O", 0.7924, 0.7214, 0.661], ["O", 0.9407, 0.7658, 0.8284], ["O", 0.9463, 0.9813, 0.5568], ["O", 0.6134, 0.6926, 0.7421], ["Al", 0.1828, 0.4565, 0.5875], ["O", 0.799, 0.3917, 0.5815], ["O", 0.4987, 0.9438, 0.9147], ["P", 0.5227, 0.2634, 0.9275], ["O", 0.777, 0.8887, 0.8539], ["Al", 0.461, 0.0787, 0.5429], ["O", 0.9779, 0.9538, 0.8327], ["Al", 0.7946, 0.3685, 0.4653], ["O", 0.339, 0.9025, 0.4117], ["P", 0.2477, 0.9946, 0.5699], ["O", 0.0822, 0.1699, 0.4821], ["O", 0.7544, 0.515, 0.4617], ["O", 0.3306, 0.4348, 0.4162], ["O", 0.4687, 0.8572, 0.9755], ["O", 0.6344, 0.8323, 0.7932], ["O", 0.8825, 0.3994, 0.7896], ["O", 0.742, 0.9765, 0.5788], ["P", 0.707, 0.6345, 0.6495], ["O", 0.3312, 0.0318, 0.8771], ["P", 0.9503, 0.719, 0.4817], ["O", 0.5538, 0.191, 0.469], ["P", 0.2347, 0.0002, 0.9023], ["O", 0.2997, 0.834, 0.4813], ["O", 0.9309, 0.8875, 0.6918], ["O", 0.0375, 0.0841, 0.6559], ["O", 0.2648, 0.4905, 0.9388], ["O", 0.9067, 0.3142, 0.9785], ["O", 0.6197, 0.634, 0.4967], ["O", 0.8535, 0.1772, 0.6736], ["P", 0.436, 0.3898, 0.6971], ["O", 0.3463, 0.3654, 0.9853], ["O", 0.8432, 0.7406, 0.5041], ["Al", 0.0422, 0.4597, 0.4806], ["O", 0.4516, 0.3524, 0.5018], ["O", 0.0432, 0.4476, 0.5809], ["O", 0.9524, 0.8726, 0.769], ["O", 0.6285, 0.7921, 0.9359], ["Al", 0.3643, 0.136, 0.7009], ["Al", 0.4814, 0.043, 0.8789], ["O", 0.1877, 0.43, 0.4904], ["O", 0.6599, 0.8048, 0.5499], ["O", 0.671, 0.3387, 0.4969], ["O", 0.201, 0.7081, 0.6058], ["O", 0.6111, 0.683, 0.6267], ["P", 0.874, 0.9737, 0.5884], ["Al", 0.6767, 0.9503, 0.8217], ["O", 0.7876, 0.2228, 0.4415], ["O", 0.5021, 0.4599, 0.7255], ["O", 0.7321, 0.4654, 0.7451], ["Al", 0.5057, 0.6008, 0.6035], ["O", 0.3182, 0.8876, 0.5776], ["O", 0.0426, 0.8073, 0.4908], ["O", 0.228, 0.0274, 0.4635], ["O", 0.638, 0.9895, 0.9631], ["Al", 0.1288, 0.5644, 0.94], ["Al", 0.0715, 0.8035, 0.9144], ["O", 0.736, 0.8696, 0.7344], ["O", 0.9664, 0.2682, 0.6263], ["O", 0.3822, 0.2823, 0.7136], ["O", 0.603, 0.4909, 0.588], ["P", 0.7324, 0.5002, 0.5859], ["O", 0.9926, 0.2694, 0.9175], ["P", 0.2986, 0.545, 0.657], ["Al", 0.1727, 0.0164, 0.6487], ["P", 0.4835, 0.0156, 0.7366], ["O", 0.5223, 0.8846, 0.737], ["O", 0.8929, 0.8753, 0.6142], ["O", 0.9699, 0.2391, 0.5522], ["O", 0.0406, 0.4486, 0.9487], ["O", 0.4215, 0.3577, 0.9212], ["O", 0.7533, 0.0424, 0.7954], ["O", 0.1196, 0.1298, 0.4149], ["O", 0.3283, 0.0947, 0.5631], ["Al", 0.3038, 0.7404, 0.5716], ["O", 0.2293, 0.6552, 0.6697], ["O", 0.5052, 0.0686, 0.6992], ["O", 0.1413, 0.6246, 0.9843], ["P", 0.9406, 0.1535, 0.642], ["O", 0.3214, 0.4775, 0.692], ["Al", 0.2403, 0.5024, 0.4491], ["O", 0.8682, 0.0856, 0.614], ["O", 0.442, 0.0174, 0.5002], ["O", 0.4917, 0.1996, 0.9622], ["P", 0.6445, 0.5839, 0.4592], ["P", 0.9018, 0.8658, 0.8548], ["O", 0.6196, 0.6739, 0.9926], ["O", 0.8566, 0.1216, 0.4937], ["O", 0.0351, 0.7153, 0.648], ["O", 0.1704, 0.0238, 0.6012], ["Al", 0.8782, 0.9283, 0.7323], ["O", 0.4067, 0.5839, 0.6395], ["P", 0.312, 0.3715, 0.9445], ["P", 0.6326, 0.817, 0.7525], ["O", 0.7121, 0.0285, 0.4501], ["Al", 0.3642, 0.9557, 0.4618], ["O", 0.5177, 0.1835, 0.8959], ["Al", 0.6789, 0.138, 0.7707], ["P", 0.5567, 0.2746, 0.501], ["P", 0.6498, 0.9338, 0.5513], ["O", 0.6637, 0.5664, 0.6809], ["O", 0.9442, 0.8503, 0.8931], ["O", 0.5443, 0.0753, 0.7674], ["O", 0.8575, 0.293, 0.7299], ["O", 0.8619, 0.3993, 0.4148], ["O", 0.9129, 0.0802, 0.7317], ["Al", 0.625, 0.5473, 0.7263], ["O", 0.0925, 0.6622, 0.9098], ["O", 0.9221, 0.7331, 0.4413], ["O", 0.3556, 0.0343, 0.7401], ["Al", 0.914, 0.8044, 0.6557], ["O", 0.2697, 0.0975, 0.6693], ["O", 0.2286, 0.6548, 0.4448], ["O", 0.9948, 0.5989, 0.4903], ["Al", 0.965, 0.2161, 0.508], ["O", 0.0883, 0.4756, 0.4343], ["O", 0.1856, 0.8824, 0.8959], ["O", 0.1393, 0.8312, 0.8025], ["O", 0.7935, 0.7977, 0.9786], ["O", 0.2923, 0.4423, 0.5589], ["Al", 0.1714, 0.8501, 0.5096], ["O", 0.2261, 0.7205, 0.5303], ["O", 0.3549, 0.553, 0.4864], ["O", 0.7751, 0.5484, 0.624], ["Al", 0.1116, 0.1906, 0.9294], ["P", 0.9445, 0.3647, 0.941], ["O", 0.5036, 0.9763, 0.4407], ["O", 0.2306, 0.2793, 0.9341], ["P", 0.8174, 0.0986, 0.4554], ["O", 0.7462, 0.6149, 0.944], ["O", 0.7656, 0.587, 0.5571], ["O", 0.1761, 0.9702, 0.536], ["O", 0.7011, 0.2832, 0.7779], ["Al", 0.7222, 0.6915, 0.5268], ["O", 0.2751, 0.0097, 0.9424], ["P", 0.7025, 0.7181, 0.9634], ["O", 0.6643, 0.9844, 0.5139], ["O", 0.5402, 0.977, 0.568], ["P", 0.0188, 0.8543, 0.8033], ["Al", 0.5801, 0.0412, 0.476], ["O", 0.222, 0.4761, 0.6325], ["P", 0.5556, 0.9022, 0.9478], ["O", 0.5483, 0.2008, 0.5359]]}, "definitions": "The barrier for holes is the channel's valence edge less the insulator's, and that for electrons is the insulator's conduction edge less the channel's. By our own rule, the glass's valence edge passes over one filled level for every 20 anions, which in oxides usually puts it 0.2 to 0.7 eV under the highest, and with nitrogen can put it further. Its conduction edge passes over up to as many empty levels that are spread over fewer than ten atoms.", "run_times": ["r²SCAN and HSE06 on the channel's crystal in our DFT code (8 atoms): 279 s on 16 vCPUs (AMD EPYC).", "melt, quench and vibrations of the glass with PET-MAD, 6 runs (114 atoms): 1,860 to 2,666 s each on 4 vCPUs (AMD EPYC, Intel Xeon).", "r²SCAN relaxation of the glass in our DFT code, 6 runs (114 atoms): 264 to 468 s each on 16 vCPUs (AMD EPYC, Intel Xeon).", "levels of the glass in our DFT code, once with HSE06 and twice with dielectric-dependent PBE0, 6 runs (114 atoms): 201 to 422 s each on 16 vCPUs (AMD EPYC).", "melt and quench of the insulator on the channel with PET-MAD, 10 runs (256 atoms): 673 to 1,844 s each on 16 vCPUs (AMD EPYC, Intel Xeon).", "r²SCAN relaxation of the stack in our DFT code, 10 runs (256 atoms): 275 to 717 s each on 16 vCPUs (AMD EPYC, Intel Xeon)."]}